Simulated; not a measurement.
{"formula": "CeZrMoO6", "space_group": "P4_2nm", "property": "magnetic ordering temperature, exchange couplings and magnons", "method": {"name": "r²SCAN+U (U = 1 eV on Ce and 2.7 eV on Mo) fit to collinear orders' energies, with a classical Monte Carlo", "program": "The DFT code and UppASD 6.0.2", "known_error": "On oxides and fluorides with a U it was mostly too low, and came within a quarter of the measured ordering temperature for 7 of 9 in our first test but only 1 of 11 in a second, where it gave 0.1 to 2 times the measured one, and it was far too high for a ferromagnetic iodide."}, "notes": ["The couplings are from the energies of collinear orders, with the relaxed crystal held. 12 runs were made, in cells of up to 36 atoms. The k-meshes have 24 to 75 points.", "The Curie–Weiss temperature is much rougher than an ordering temperature, and can have the wrong sign where couplings compete.", "A coupling's neighbours are the number of such pairs that an atom of its first site has, on average.", "With the same couplings, quantum spins S would have mean-field and Curie–Weiss temperatures (S + 1)/S times as large as these classical ones.", "With a U the couplings and magnons may still be too strong. Classical spins order too low, which can hide that in the temperature.", "The remaining notes are on the crystal's structure and ground state.", "The gap in r²SCAN+U may be too narrow, but a U on Mo or W can also open a gap in a crystal that is really a metal.", "r²SCAN+U can choose the wrong magnetic order, or give one to a crystal that really has none."], "values": {"curie_temperature_K": 33, "mean_field_temperature_K": 41, "curie_weiss_temperature_K": 41, "model_keeps_the_order": true, "magnon_bandwidth_meV": 17, "spin_wave_stiffness_meV_Å2": 63, "exchange_stiffness_pJ_per_m": 0.42, "mean_spins_with_what_they_induce_μB": {"Mo": 2.0}, "chief_couplings": [{"pair": "Mo–Mo", "distance_Å": 4.9, "neighbours": 4, "J_meV": 0.44}, {"pair": "Mo–Mo", "distance_Å": 6.09, "neighbours": 4, "J_meV": 1.64}, {"pair": "Mo–Mo", "distance_Å": 6.09, "neighbours": 4, "J_meV": 0.15}, {"pair": "Mo–Mo", "distance_Å": 6.92, "neighbours": 2, "J_meV": 0.85}]}, "structure": {"cell": {"a": 4.896, "c": 10.019}, "sites": [["Ce", "2a", 0, 0, 0], ["Zr", "2a", 0, 0, 0.3365], ["Mo", "2a", 0, 0, 0.6705], ["O", "4c", 0.1825, 0.1825, 0.5058], ["O", "4c", 0.1998, 0.1998, 0.8214], ["O", "4c", 0.2089, 0.2089, 0.1805]], "relaxed_in": "r²SCAN+U (U = 1 eV on Ce and 2.7 eV on Mo)", "starting_structure": "a calculated one from the Alexandria database"}, "ground_state": {"method": "r²SCAN+U", "program": "dft", "energy_above_hull_meV_per_atom": 135, "magnetic_order": "ferromagnetic"}, "notes_on_the_results": {"notes": ["They are fitted to E = −Σ J e·e over pairs of unit vectors, so a positive J favours parallel spins. There are 4 couplings, out to 6.9 Å, which take in those of longer bonds. The fit has no separate term for one bond within that reach, at 6.92 Å, so its coupling is either missing or taken in by others. The fit misses the energies by 0.01 meV per spin, where those energies span 8.3 meV per spin.", "All of one atom's couplings add up to: Mo +10.6 meV.", "In the model this order is stable against every small turn, so no spiral, canting or other order lies lower.", "The magnons are from linear spin-wave theory without anisotropy. Their stiffness is the geometric mean of three principal values that run from 52 to 90 meV Å²."]}, "run_times": {"this_property": ["r²SCAN+U single point, 6 runs (spin-polarised): from 51 s (18 atoms, 75 k-points) to 3.5 min (36 atoms, 32 k-points) on 4 vCPUs (Intel Xeon), summing to 14 min.", "r²SCAN+U single point, 6 runs (36 atoms, spin-polarised): from 51 s (36 k-points) to 3.1 min (24 k-points) on 16 vCPUs (Intel Xeon), summing to 8.5 min.", "UppASD, classical Heisenberg Monte Carlo temperature scan with the model's ground state and spin waves (2 spins and 14 couplings per cell, supercells of some thousands of spins): 18 s on 16 vCPUs (AMD EPYC).", "Together these used 3.3 vCPU-hours."]}}